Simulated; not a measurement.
{"material": "amorphous BYO₃ on GaN", "family": "amorphous insulators on GaN and silicon carbide", "design": {"channel": "GaN", "host": "Y", "guest": "B", "share": 0.5, "nitrogen": 0}, "what": "one periodic stack of amorphous BYO₃ and GaN(0001), with two interfaces", "formula": "Ga120Y24B24H18N120O81", "method": "Quenched from the melt with the learned potential PET-MAD, and partly relaxed in r²SCAN with the channel's inner planes held. The barriers use this stack's line-up, HSE06 edges for the channel, and dielectric-dependent PBE0 edges for the vibrating glass. The channel is two mirrored halves, whose backs are capped with hydrogen and face each other across a gap.", "check_against_measurements": {"summary": "Barriers for holes were compared with 18 photoemission values from three groups, mostly of simple oxides on GaN. A change of insulator within one group's values was 0.63 eV off, against 1.03 eV for predicting no change, but among the metal oxides alone it was hardly better than predicting no change. Barriers for electrons failed the same check (1.6 eV off, no better than no change), and oxynitrides, the interface's own dipole and the other properties are unchecked.", "properties": {"barrier for holes": {"bar": "missed, with an error in a change of 0.63 eV, where 0.5 was allowed and predicting no change gives 1.03", "least_change_taken_as_resolved": "0.65 eV"}}, "failed": {"barrier for electrons": "an error in a change of 1.63 eV, against a bar of 0.50 and 1.60 for predicting no change"}}, "known_limit": "Against 12 measured cases on GaN and SiC, ten of this method's conduction edges were within about 0.8 eV, as often high as low. MgO's was about 3 eV too low, and that of an oxide of Al and Ti 1.5 eV too high. So a change in the barrier for electrons between insulators was no better than predicting none.", "caveats": ["By our own rule, a cell is partly crystallised if its cations' strongest Bragg peak is over half a perfect crystal's. Glassy ones have 0.15 to 0.4 of it, and some lie between.", "The hybrid's gaps of these glasses can miss those of real films by about 2 eV either way. Silica's is 9.9 eV against a measured 8.9 (Afanas'ev and Stesmans, 2000), and MgO's barriers on GaN are 2.3 eV for holes and 0.1 for electrons, against a measured 1.2 and 2.8 (Supardan and colleagues, 2019)."], "quench_ps": 13.8, "partly_crystallised": false, "strongest_bragg_peak_of_the_cations": 0.208, "barriers_ev": {"electrons": 2.595, "holes": 1.448}, "r2scan_gap_at_one_k_point_ev": 2.06, "largest_force_left_ev_angstrom": 0.059, "structure_from_learned_potential": {"lattice_angstrom": [[9.567, 5.524, 0.0], [-9.567, 5.524, 0.0], [0.0, 0.0, 46.498]], "sites_fractional": [["Ga", 0.999, 0.5046, 0.603], ["Ga", 0.1682, 0.8308, 0.6005], ["Ga", 0.9924, 0.992, 0.6069], ["Ga", 0.1657, 0.332, 0.6031], ["Ga", 0.3282, 0.6581, 0.6009], ["Ga", 0.3304, 0.1597, 0.6042], ["Ga", 0.5036, 0.4967, 0.6006], ["Ga", 0.662, 0.828, 0.605], ["Ga", 0.4964, 0.9912, 0.6048], ["Ga", 0.668, 0.3309, 0.6053], ["Ga", 0.8277, 0.6626, 0.6012], ["Ga", 0.8329, 0.167, 0.6075], ["N", 0.1661, 0.6635, 0.5879], ["N", 0.3345, 0.9972, 0.5893], ["N", 0.1603, 0.1608, 0.5913], ["N", 0.3342, 0.494, 0.5887], ["N", 0.4961, 0.8262, 0.5897], ["N", 0.4988, 0.3257, 0.5897], ["N", 0.6645, 0.667, 0.588], ["N", 0.8298, 0.9982, 0.5918], ["N", 0.6646, 0.1616, 0.5913], ["N", 0.8301, 0.4967, 0.589], ["N", 0.9978, 0.8303, 0.5899], ["N", 0.9989, 0.3349, 0.5912], ["Ga", 0.1663, 0.6659, 0.5466], ["Ga", 0.3347, 0.0004, 0.5475], ["Ga", 0.1654, 0.1652, 0.5486], ["Ga", 0.3334, 0.4989, 0.5469], ["Ga", 0.5003, 0.8331, 0.5478], ["Ga", 0.5003, 0.3314, 0.5478], ["Ga", 0.6664, 0.6676, 0.5468], ["Ga", 0.833, 0.0002, 0.5491], ["Ga", 0.6668, 0.166, 0.5489], ["Ga", 0.8324, 0.4989, 0.5474], ["Ga", 0.9994, 0.8337, 0.5477], ["Ga", 0.999, 0.3329, 0.5484], ["N", 0.0, 0.5, 0.5338], ["N", 0.1667, 0.8333, 0.5338], ["N", 0.0, 0.0, 0.5338], ["N", 0.1667, 0.3333, 0.5338], ["N", 0.3333, 0.6667, 0.5338], ["N", 0.3333, 0.1667, 0.5338], ["N", 0.5, 0.5, 0.5338], ["N", 0.6667, 0.8333, 0.5338], ["N", 0.5, 0.0, 0.5338], ["N", 0.6667, 0.3333, 0.5338], ["N", 0.8333, 0.6667, 0.5338], ["N", 0.8333, 0.1667, 0.5338], ["Ga", 0.0, 0.5, 0.4917], ["Ga", 0.1667, 0.8333, 0.4917], ["Ga", 0.0, 0.0, 0.4917], ["Ga", 0.1667, 0.3333, 0.4917], ["Ga", 0.3333, 0.6667, 0.4917], ["Ga", 0.3333, 0.1667, 0.4917], ["Ga", 0.5, 0.5, 0.4917], ["Ga", 0.6667, 0.8333, 0.4917], ["Ga", 0.5, 0.0, 0.4917], ["Ga", 0.6667, 0.3333, 0.4917], ["Ga", 0.8333, 0.6667, 0.4917], ["Ga", 0.8333, 0.1667, 0.4917], ["N", 0.1667, 0.6667, 0.4779], ["N", 0.3333, 1.0, 0.4779], ["N", 0.1667, 0.1667, 0.4779], ["N", 0.3333, 0.5, 0.4779], ["N", 0.5, 0.8333, 0.4779], ["N", 0.5, 0.3333, 0.4779], ["N", 0.6667, 0.6667, 0.4779], ["N", 0.8333, 1.0, 0.4779], ["N", 0.6667, 0.1667, 0.4779], ["N", 0.8333, 0.5, 0.4779], ["N", 0.0, 0.8333, 0.4779], ["N", 1.0, 0.3333, 0.4779], ["Ga", 0.1667, 0.6667, 0.4359], ["Ga", 0.3333, 1.0, 0.4359], ["Ga", 0.1667, 0.1667, 0.4359], ["Ga", 0.3333, 0.5, 0.4359], ["Ga", 0.5, 0.8333, 0.4359], ["Ga", 0.5, 0.3333, 0.4359], ["Ga", 0.6667, 0.6667, 0.4359], ["Ga", 0.8333, 1.0, 0.4359], ["Ga", 0.6667, 0.1667, 0.4359], ["Ga", 0.8333, 0.5, 0.4359], ["Ga", 0.0, 0.8333, 0.4359], ["Ga", 1.0, 0.3333, 0.4359], ["N", 0.0, 0.5, 0.4221], ["N", 0.1667, 0.8333, 0.4221], ["N", 0.0, 0.0, 0.4221], ["N", 0.1667, 0.3333, 0.4221], ["N", 0.3333, 0.6667, 0.4221], ["N", 0.3333, 0.1667, 0.4221], ["N", 0.5, 0.5, 0.4221], ["N", 0.6667, 0.8333, 0.4221], ["N", 0.5, 0.0, 0.4221], ["N", 0.6667, 0.3333, 0.4221], ["N", 0.8333, 0.6667, 0.4221], ["N", 0.8333, 0.1667, 0.4221], ["Ga", 0.0, 0.5, 0.38], ["Ga", 0.1667, 0.8333, 0.38], ["Ga", 0.0, 0.0, 0.38], ["Ga", 0.1667, 0.3333, 0.38], ["Ga", 0.3333, 0.6667, 0.38], ["Ga", 0.3333, 0.1667, 0.38], ["Ga", 0.5, 0.5, 0.38], ["Ga", 0.6667, 0.8333, 0.38], ["Ga", 0.5, 0.0, 0.38], ["Ga", 0.6667, 0.3333, 0.38], ["Ga", 0.8333, 0.6667, 0.38], ["Ga", 0.8333, 0.1667, 0.38], ["N", 0.1667, 0.6667, 0.3662], ["N", 0.3333, 1.0, 0.3662], ["N", 0.1667, 0.1667, 0.3662], ["N", 0.3333, 0.5, 0.3662], ["N", 0.5, 0.8333, 0.3662], ["N", 0.5, 0.3333, 0.3662], ["N", 0.6667, 0.6667, 0.3662], ["N", 0.8333, 1.0, 0.3662], ["N", 0.6667, 0.1667, 0.3662], ["N", 0.8333, 0.5, 0.3662], ["N", 0.0, 0.8333, 0.3662], ["N", 1.0, 0.3333, 0.3662], ["H", 0.3333, 1.0, 0.3443], ["H", 0.1667, 0.1667, 0.3443], ["H", 0.3333, 0.5, 0.3443], ["H", 0.5, 0.8333, 0.3443], ["H", 0.6667, 0.6667, 0.3443], ["H", 0.6667, 0.1667, 0.3443], ["H", 0.8333, 0.5, 0.3443], ["H", 0.0, 0.8333, 0.3443], ["H", 1.0, 0.3333, 0.3443], ["Ga", 0.0011, 0.508, 0.0002], ["Ga", 0.162, 0.8318, 0.0003], ["Ga", 0.9997, 0.0108, 0.9976], ["Ga", 0.1723, 0.3367, 1.0], ["Ga", 0.3367, 0.6739, 0.0018], ["Ga", 0.3314, 0.1662, 0.001], ["Ga", 0.5028, 0.5034, 0.0047], ["Ga", 0.6711, 0.8377, 0.0015], ["Ga", 0.5037, 0.9981, 0.999], ["Ga", 0.6643, 0.3362, 0.0049], ["Ga", 0.8333, 0.6748, 0.0008], ["Ga", 0.8339, 0.1706, 0.9963], ["N", 0.1674, 0.6688, 0.0147], ["N", 0.3345, 0.9994, 0.0117], ["N", 0.1681, 0.1701, 0.0144], ["N", 0.3351, 0.5053, 0.0144], ["N", 0.5049, 0.8368, 0.0152], ["N", 0.4954, 0.3326, 0.0162], ["N", 0.666, 0.6691, 0.0154], ["N", 0.8341, 0.0085, 0.0138], ["N", 0.6666, 0.1679, 0.0132], ["N", 0.834, 0.5065, 0.0146], ["N", 0.0001, 0.8428, 0.0135], ["N", 0.003, 0.3384, 0.0111], ["Ga", 0.1666, 0.6669, 0.0562], ["Ga", 0.3339, 0.9998, 0.0552], ["Ga", 0.1661, 0.1664, 0.0559], ["Ga", 0.3328, 0.5005, 0.0564], ["Ga", 0.5012, 0.834, 0.0564], ["Ga", 0.4987, 0.3325, 0.0574], ["Ga", 0.6673, 0.6677, 0.057], ["Ga", 0.8344, 0.002, 0.0553], ["Ga", 0.6671, 0.1652, 0.0555], ["Ga", 0.8344, 0.5019, 0.0564], ["Ga", 0.0002, 0.8357, 0.0554], ["Ga", 0.9999, 0.3333, 0.0547], ["N", 0.0, 0.5, 0.0696], ["N", 0.1667, 0.8333, 0.0696], ["N", 0.0, 0.0, 0.0696], ["N", 0.1667, 0.3333, 0.0696], ["N", 0.3333, 0.6667, 0.0696], ["N", 0.3333, 0.1667, 0.0696], ["N", 0.5, 0.5, 0.0696], ["N", 0.6667, 0.8333, 0.0696], ["N", 0.5, 0.0, 0.0696], ["N", 0.6667, 0.3333, 0.0696], ["N", 0.8333, 0.6667, 0.0696], ["N", 0.8333, 0.1667, 0.0696], ["Ga", 0.0, 0.5, 0.1117], ["Ga", 0.1667, 0.8333, 0.1117], ["Ga", 0.0, 0.0, 0.1117], ["Ga", 0.1667, 0.3333, 0.1117], ["Ga", 0.3333, 0.6667, 0.1117], ["Ga", 0.3333, 0.1667, 0.1117], ["Ga", 0.5, 0.5, 0.1117], ["Ga", 0.6667, 0.8333, 0.1117], ["Ga", 0.5, 0.0, 0.1117], ["Ga", 0.6667, 0.3333, 0.1117], ["Ga", 0.8333, 0.6667, 0.1117], ["Ga", 0.8333, 0.1667, 0.1117], ["N", 0.1667, 0.6667, 0.1255], ["N", 0.3333, 1.0, 0.1255], ["N", 0.1667, 0.1667, 0.1255], ["N", 0.3333, 0.5, 0.1255], ["N", 0.5, 0.8333, 0.1255], ["N", 0.5, 0.3333, 0.1255], ["N", 0.6667, 0.6667, 0.1255], ["N", 0.8333, 1.0, 0.1255], ["N", 0.6667, 0.1667, 0.1255], ["N", 0.8333, 0.5, 0.1255], ["N", 0.0, 0.8333, 0.1255], ["N", 1.0, 0.3333, 0.1255], ["Ga", 0.1667, 0.6667, 0.1676], ["Ga", 0.3333, 1.0, 0.1676], ["Ga", 0.1667, 0.1667, 0.1676], ["Ga", 0.3333, 0.5, 0.1676], ["Ga", 0.5, 0.8333, 0.1676], ["Ga", 0.5, 0.3333, 0.1676], ["Ga", 0.6667, 0.6667, 0.1676], ["Ga", 0.8333, 1.0, 0.1676], ["Ga", 0.6667, 0.1667, 0.1676], ["Ga", 0.8333, 0.5, 0.1676], ["Ga", 0.0, 0.8333, 0.1676], ["Ga", 1.0, 0.3333, 0.1676], ["N", 0.0, 0.5, 0.1813], ["N", 0.1667, 0.8333, 0.1813], ["N", 0.0, 0.0, 0.1813], ["N", 0.1667, 0.3333, 0.1813], ["N", 0.3333, 0.6667, 0.1813], ["N", 0.3333, 0.1667, 0.1813], ["N", 0.5, 0.5, 0.1813], ["N", 0.6667, 0.8333, 0.1813], ["N", 0.5, 0.0, 0.1813], ["N", 0.6667, 0.3333, 0.1813], ["N", 0.8333, 0.6667, 0.1813], ["N", 0.8333, 0.1667, 0.1813], ["Ga", 0.0, 0.5, 0.2234], ["Ga", 0.1667, 0.8333, 0.2234], ["Ga", 0.0, 0.0, 0.2234], ["Ga", 0.1667, 0.3333, 0.2234], ["Ga", 0.3333, 0.6667, 0.2234], ["Ga", 0.3333, 0.1667, 0.2234], ["Ga", 0.5, 0.5, 0.2234], ["Ga", 0.6667, 0.8333, 0.2234], ["Ga", 0.5, 0.0, 0.2234], ["Ga", 0.6667, 0.3333, 0.2234], ["Ga", 0.8333, 0.6667, 0.2234], ["Ga", 0.8333, 0.1667, 0.2234], ["N", 0.1667, 0.6667, 0.2372], ["N", 0.3333, 1.0, 0.2372], ["N", 0.1667, 0.1667, 0.2372], ["N", 0.3333, 0.5, 0.2372], ["N", 0.5, 0.8333, 0.2372], ["N", 0.5, 0.3333, 0.2372], ["N", 0.6667, 0.6667, 0.2372], ["N", 0.8333, 1.0, 0.2372], ["N", 0.6667, 0.1667, 0.2372], ["N", 0.8333, 0.5, 0.2372], ["N", 0.0, 0.8333, 0.2372], ["N", 1.0, 0.3333, 0.2372], ["H", 0.3333, 1.0, 0.2591], ["H", 0.1667, 0.1667, 0.2591], ["H", 0.3333, 0.5, 0.2591], ["H", 0.5, 0.8333, 0.2591], ["H", 0.6667, 0.6667, 0.2591], ["H", 0.6667, 0.1667, 0.2591], ["H", 0.8333, 0.5, 0.2591], ["H", 0.0, 0.8333, 0.2591], ["H", 1.0, 0.3333, 0.2591], ["O", 0.9779, 0.9259, 0.7089], ["O", 0.7375, 0.195, 0.898], ["O", 0.3005, 0.6211, 0.641], ["O", 0.8085, 0.6924, 0.9622], ["B", 0.3045, 0.0816, 0.8904], ["O", 0.7848, 0.6435, 0.6404], ["O", 0.4299, 0.5726, 0.9006], ["O", 0.3233, 0.5088, 0.8117], ["O", 0.5318, 0.953, 0.7047], ["O", 0.9393, 0.1141, 0.8984], ["O", 0.9809, 0.5386, 0.961], ["Y", 0.7702, 0.2575, 0.7516], ["B", 0.4164, 0.6853, 0.909], ["O", 0.336, 0.2084, 0.961], ["B", 0.4913, 0.2762, 0.7206], ["O", 0.7004, 0.0431, 0.7425], ["B", 0.0322, 0.6727, 0.9497], ["Y", 0.4704, 0.7815, 0.6704], ["O", 0.679, 0.2587, 0.7958], ["B", 0.4555, 0.8248, 0.9504], ["O", 0.444, 0.7605, 0.7795], ["B", 0.6583, 0.5502, 0.6534], ["O", 0.4982, 0.4561, 0.9613], ["O", 0.3947, 0.4059, 0.849], ["B", 0.0089, 0.6113, 0.8979], ["O", 0.7666, 0.6507, 0.8149], ["O", 0.2822, 0.6499, 0.9008], ["O", 0.7941, 0.2828, 0.7023], ["O", 0.6499, 0.3543, 0.9657], ["O", 0.4125, 0.2036, 0.8337], ["O", 0.1984, 0.4543, 0.7587], ["O", 0.936, 0.5441, 0.7763], ["O", 0.9703, 0.9567, 0.6462], ["O", 0.0072, 0.5469, 0.7276], ["O", 0.3585, 0.7069, 0.9632], ["O", 0.9894, 0.6798, 0.9216], ["O", 0.6381, 0.7979, 0.6444], ["B", 0.3293, 0.4806, 0.8392], ["Y", 0.7509, 0.0119, 0.9241], ["Y", 0.1232, 0.1857, 0.9251], ["O", 0.2582, 0.9943, 0.7142], ["Y", 0.5537, 0.6393, 0.798], ["O", 0.5689, 0.7167, 0.7078], ["O", 0.0163, 0.7149, 0.6788], ["B", 0.8295, 0.7282, 0.8389], ["O", 0.4222, 0.2091, 0.8947], ["O", 0.5617, 0.6092, 0.7516], ["O", 0.494, 0.962, 0.644], ["Y", 0.7935, 0.4469, 0.8183], ["Y", 0.0822, 0.8571, 0.7946], ["O", 0.194, 0.3656, 0.6431], ["O", 0.6537, 0.4588, 0.9233], ["O", 0.8162, 0.8312, 0.921], ["O", 0.3925, 0.3231, 0.7242], ["Y", 0.9601, 0.3043, 0.8746], ["Y", 0.7969, 0.8157, 0.6755], ["B", 0.2723, 0.4977, 0.6545], ["B", 0.0642, 0.6978, 0.653], ["B", 0.779, 0.7849, 0.9486], ["B", 0.0212, 0.6171, 0.7536], ["Y", 0.4563, 0.1825, 0.786], ["O", 0.1212, 0.7939, 0.9623], ["O", 0.7041, 0.8405, 0.9624], ["O", 0.419, 0.9641, 0.7772], ["B", 0.4459, 0.8714, 0.7916], ["O", 0.1704, 0.3826, 0.899], ["O", 0.162, 0.1752, 0.6878], ["O", 0.674, 0.3776, 0.8592], ["B", 0.6705, 0.9971, 0.7153], ["O", 0.8418, 0.1869, 0.6467], ["O", 0.7721, 0.6796, 0.8663], ["O", 0.7647, 0.0021, 0.6949], ["O", 0.1283, 0.7488, 0.7576], ["B", 0.0718, 0.3302, 0.7553], ["B", 0.6372, 0.691, 0.7292], ["B", 0.4362, 0.3331, 0.828], ["O", 0.9712, 0.3114, 0.7745], ["O", 0.9659, 0.4738, 0.9003], ["Y", 0.9722, 0.8437, 0.8882], ["O", 0.1717, 0.0456, 0.8996], ["Y", 0.3755, 0.3149, 0.6719], ["O", 0.0752, 0.4572, 0.6895], ["O", 0.3226, 0.98, 0.8764], ["O", 0.169, 0.8166, 0.6404], ["O", 0.5294, 0.4862, 0.6401], ["Y", 0.1579, 0.1018, 0.7357], ["O", 0.5976, 0.7844, 0.8335], ["O", 0.2495, 0.3659, 0.9616], ["O", 0.553, 0.9278, 0.8673], ["O", 0.4705, 0.9035, 0.8217], ["O", 0.5109, 0.2438, 0.6934], ["O", 0.9608, 0.847, 0.8384], ["Y", 0.2766, 0.7797, 0.858], ["Y", 0.5499, 0.1473, 0.8661], ["Y", 0.123, 0.521, 0.8], ["O", 0.8177, 0.1917, 0.9573], ["Y", 0.5843, 0.4835, 0.8813], ["O", 0.2276, 0.0651, 0.7789], ["B", 0.9081, 0.8535, 0.733], ["O", 0.2568, 0.6624, 0.7133], ["O", 0.0022, 0.0665, 0.9609], ["B", 0.6031, 0.4264, 0.9498], ["Y", 0.6332, 0.1492, 0.6699], ["O", 0.5048, 0.8075, 0.9232], ["O", 0.1672, 0.7284, 0.818], ["O", 0.965, 0.405, 0.8339], ["O", 0.0026, 0.5649, 0.6412], ["B", 0.5539, 0.8725, 0.8411], ["B", 0.3575, 0.3401, 0.9604], ["Y", 0.3608, 0.5191, 0.7265], ["Y", 0.1524, 0.9741, 0.6722], ["O", 0.0554, 0.2389, 0.7338], ["B", 0.1181, 0.5589, 0.7093], ["O", 0.5191, 0.9594, 0.9602], ["O", 0.9629, 0.8934, 0.7592], ["Y", 0.7976, 0.3509, 0.9321], ["O", 0.5028, 0.405, 0.8041], ["O", 0.5587, 0.2616, 0.7437], ["O", 0.6926, 0.3416, 0.6447], ["O", 0.6717, 0.5439, 0.6823], ["O", 0.3181, 0.1389, 0.6432], ["O", 0.778, 0.7385, 0.7266], ["B", 0.2726, 0.5126, 0.8898], ["O", 0.3475, 0.5122, 0.679], ["Y", 0.9804, 0.2203, 0.6845], ["Y", 0.8467, 0.4793, 0.6791], ["Y", 0.3359, 0.8767, 0.7343], ["O", 0.2709, 0.5305, 0.8586], ["O", 0.0587, 0.6959, 0.875]]}, "structure_after_r2scan": {"lattice_angstrom": [[9.567, 5.524, 0.0], [-9.567, 5.524, 0.0], [0.0, 0.0, 46.498]], "sites_fractional": [["Ga", 0.9988, 0.5045, 0.6027], ["Ga", 0.1689, 0.8304, 0.6002], ["Ga", 0.9938, 0.992, 0.6064], ["Ga", 0.1655, 0.3323, 0.6031], ["Ga", 0.3292, 0.658, 0.6014], ["Ga", 0.3319, 0.1602, 0.6038], ["Ga", 0.5044, 0.4966, 0.6003], ["Ga", 0.6617, 0.8277, 0.6053], ["Ga", 0.4969, 0.9913, 0.6054], ["Ga", 0.6695, 0.3306, 0.6053], ["Ga", 0.8283, 0.663, 0.6012], ["Ga", 0.8351, 0.1668, 0.6067], ["N", 0.1673, 0.663, 0.588], ["N", 0.3354, 0.997, 0.5892], ["N", 0.1615, 0.1617, 0.5913], ["N", 0.3346, 0.494, 0.5889], ["N", 0.4962, 0.8262, 0.5899], ["N", 0.5005, 0.3259, 0.5896], ["N", 0.665, 0.6674, 0.588], ["N", 0.8303, 0.9971, 0.5916], ["N", 0.6655, 0.161, 0.5914], ["N", 0.8302, 0.497, 0.5888], ["N", 0.9986, 0.8299, 0.5897], ["N", 0.9996, 0.3356, 0.5908], ["Ga", 0.1666, 0.6658, 0.5467], ["Ga", 0.335, 0.0004, 0.5476], ["Ga", 0.1655, 0.1654, 0.5486], ["Ga", 0.3334, 0.499, 0.5471], ["Ga", 0.5003, 0.8332, 0.548], ["Ga", 0.5006, 0.3314, 0.5478], ["Ga", 0.6666, 0.6679, 0.5469], ["Ga", 0.8329, 0.9998, 0.5491], ["Ga", 0.6667, 0.1658, 0.549], ["Ga", 0.8323, 0.499, 0.5474], ["Ga", 0.9994, 0.8336, 0.5477], ["Ga", 0.9992, 0.3332, 0.5483], ["N", 0.0, 0.5, 0.5338], ["N", 0.1667, 0.8333, 0.5338], ["N", 0.0, 0.0, 0.5338], ["N", 0.1667, 0.3333, 0.5338], ["N", 0.3333, 0.6667, 0.5338], ["N", 0.3333, 0.1667, 0.5338], ["N", 0.5, 0.5, 0.5338], ["N", 0.6667, 0.8333, 0.5338], ["N", 0.5, 0.0, 0.5338], ["N", 0.6667, 0.3333, 0.5338], ["N", 0.8333, 0.6667, 0.5338], ["N", 0.8333, 0.1667, 0.5338], ["Ga", 0.0, 0.5, 0.4917], ["Ga", 0.1667, 0.8333, 0.4917], ["Ga", 0.0, 0.0, 0.4917], ["Ga", 0.1667, 0.3333, 0.4917], ["Ga", 0.3333, 0.6667, 0.4917], ["Ga", 0.3333, 0.1667, 0.4917], ["Ga", 0.5, 0.5, 0.4917], ["Ga", 0.6667, 0.8333, 0.4917], ["Ga", 0.5, 0.0, 0.4917], ["Ga", 0.6667, 0.3333, 0.4917], ["Ga", 0.8333, 0.6667, 0.4917], ["Ga", 0.8333, 0.1667, 0.4917], ["N", 0.1667, 0.6667, 0.4779], ["N", 0.3333, 1.0, 0.4779], ["N", 0.1667, 0.1667, 0.4779], ["N", 0.3333, 0.5, 0.4779], ["N", 0.5, 0.8333, 0.4779], ["N", 0.5, 0.3333, 0.4779], ["N", 0.6667, 0.6667, 0.4779], ["N", 0.8333, 1.0, 0.4779], ["N", 0.6667, 0.1667, 0.4779], ["N", 0.8333, 0.5, 0.4779], ["N", 0.0, 0.8333, 0.4779], ["N", 1.0, 0.3333, 0.4779], ["Ga", 0.1667, 0.6667, 0.4359], ["Ga", 0.3333, 1.0, 0.4359], ["Ga", 0.1667, 0.1667, 0.4359], ["Ga", 0.3333, 0.5, 0.4359], ["Ga", 0.5, 0.8333, 0.4359], ["Ga", 0.5, 0.3333, 0.4359], ["Ga", 0.6667, 0.6667, 0.4359], ["Ga", 0.8333, 1.0, 0.4359], ["Ga", 0.6667, 0.1667, 0.4359], ["Ga", 0.8333, 0.5, 0.4359], ["Ga", 0.0, 0.8333, 0.4359], ["Ga", 1.0, 0.3333, 0.4359], ["N", 0.0, 0.5, 0.4221], ["N", 0.1667, 0.8333, 0.4221], ["N", 0.0, 0.0, 0.4221], ["N", 0.1667, 0.3333, 0.4221], ["N", 0.3333, 0.6667, 0.4221], ["N", 0.3333, 0.1667, 0.4221], ["N", 0.5, 0.5, 0.4221], ["N", 0.6667, 0.8333, 0.4221], ["N", 0.5, 0.0, 0.4221], ["N", 0.6667, 0.3333, 0.4221], ["N", 0.8333, 0.6667, 0.4221], ["N", 0.8333, 0.1667, 0.4221], ["Ga", 0.0, 0.5, 0.38], ["Ga", 0.1667, 0.8333, 0.38], ["Ga", 0.0, 0.0, 0.38], ["Ga", 0.1667, 0.3333, 0.38], ["Ga", 0.3333, 0.6667, 0.38], ["Ga", 0.3333, 0.1667, 0.38], ["Ga", 0.5, 0.5, 0.38], ["Ga", 0.6667, 0.8333, 0.38], ["Ga", 0.5, 0.0, 0.38], ["Ga", 0.6667, 0.3333, 0.38], ["Ga", 0.8333, 0.6667, 0.38], ["Ga", 0.8333, 0.1667, 0.38], ["N", 0.1667, 0.6667, 0.3662], ["N", 0.3333, 1.0, 0.3662], ["N", 0.1667, 0.1667, 0.3662], ["N", 0.3333, 0.5, 0.3662], ["N", 0.5, 0.8333, 0.3662], ["N", 0.5, 0.3333, 0.3662], ["N", 0.6667, 0.6667, 0.3662], ["N", 0.8333, 1.0, 0.3662], ["N", 0.6667, 0.1667, 0.3662], ["N", 0.8333, 0.5, 0.3662], ["N", 0.0, 0.8333, 0.3662], ["N", 1.0, 0.3333, 0.3662], ["H", 0.3333, 1.0, 0.3443], ["H", 0.1667, 0.1667, 0.3443], ["H", 0.3333, 0.5, 0.3443], ["H", 0.5, 0.8333, 0.3443], ["H", 0.6667, 0.6667, 0.3443], ["H", 0.6667, 0.1667, 0.3443], ["H", 0.8333, 0.5, 0.3443], ["H", 0.0, 0.8333, 0.3443], ["H", 1.0, 0.3333, 0.3443], ["Ga", 0.0018, 0.5087, 0.0], ["Ga", 0.1631, 0.832, 0.0002], ["Ga", 0.002, 0.0089, 0.9972], ["Ga", 0.1732, 0.3372, 0.9997], ["Ga", 0.3373, 0.6737, 0.0013], ["Ga", 0.3323, 0.1665, 0.0005], ["Ga", 0.5041, 0.5042, 0.0039], ["Ga", 0.6726, 0.839, 0.0001], ["Ga", 0.5034, 0.9976, 0.9983], ["Ga", 0.6649, 0.3364, 0.0042], ["Ga", 0.8341, 0.6762, 0.9999], ["Ga", 0.834, 0.1696, 0.995], ["N", 0.1687, 0.669, 0.0146], ["N", 0.3353, 0.0001, 0.0116], ["N", 0.1692, 0.1708, 0.0141], ["N", 0.3366, 0.5055, 0.014], ["N", 0.5063, 0.8372, 0.0147], ["N", 0.4966, 0.3337, 0.0158], ["N", 0.6669, 0.6703, 0.0148], ["N", 0.8361, 0.0087, 0.013], ["N", 0.6671, 0.1677, 0.0126], ["N", 0.8344, 0.5072, 0.0141], ["N", 0.001, 0.8414, 0.0135], ["N", 0.0033, 0.3384, 0.0106], ["Ga", 0.1668, 0.6669, 0.0561], ["Ga", 0.334, 0.9998, 0.0551], ["Ga", 0.1661, 0.1664, 0.0557], ["Ga", 0.333, 0.5006, 0.0562], ["Ga", 0.5016, 0.8342, 0.056], ["Ga", 0.4988, 0.3327, 0.0571], ["Ga", 0.6674, 0.6681, 0.0565], ["Ga", 0.8345, 0.002, 0.0548], ["Ga", 0.6671, 0.1651, 0.0551], ["Ga", 0.8344, 0.5022, 0.0561], ["Ga", 0.0001, 0.8353, 0.0553], ["Ga", 0.9997, 0.3331, 0.0545], ["N", 0.0, 0.5, 0.0696], ["N", 0.1667, 0.8333, 0.0696], ["N", 0.0, 0.0, 0.0696], ["N", 0.1667, 0.3333, 0.0696], ["N", 0.3333, 0.6667, 0.0696], ["N", 0.3333, 0.1667, 0.0696], ["N", 0.5, 0.5, 0.0696], ["N", 0.6667, 0.8333, 0.0696], ["N", 0.5, 0.0, 0.0696], ["N", 0.6667, 0.3333, 0.0696], ["N", 0.8333, 0.6667, 0.0696], ["N", 0.8333, 0.1667, 0.0696], ["Ga", 0.0, 0.5, 0.1117], ["Ga", 0.1667, 0.8333, 0.1117], ["Ga", 0.0, 0.0, 0.1117], ["Ga", 0.1667, 0.3333, 0.1117], ["Ga", 0.3333, 0.6667, 0.1117], ["Ga", 0.3333, 0.1667, 0.1117], ["Ga", 0.5, 0.5, 0.1117], ["Ga", 0.6667, 0.8333, 0.1117], ["Ga", 0.5, 0.0, 0.1117], ["Ga", 0.6667, 0.3333, 0.1117], ["Ga", 0.8333, 0.6667, 0.1117], ["Ga", 0.8333, 0.1667, 0.1117], ["N", 0.1667, 0.6667, 0.1255], ["N", 0.3333, 1.0, 0.1255], ["N", 0.1667, 0.1667, 0.1255], ["N", 0.3333, 0.5, 0.1255], ["N", 0.5, 0.8333, 0.1255], ["N", 0.5, 0.3333, 0.1255], ["N", 0.6667, 0.6667, 0.1255], ["N", 0.8333, 1.0, 0.1255], ["N", 0.6667, 0.1667, 0.1255], ["N", 0.8333, 0.5, 0.1255], ["N", 0.0, 0.8333, 0.1255], ["N", 1.0, 0.3333, 0.1255], ["Ga", 0.1667, 0.6667, 0.1676], ["Ga", 0.3333, 1.0, 0.1676], ["Ga", 0.1667, 0.1667, 0.1676], ["Ga", 0.3333, 0.5, 0.1676], ["Ga", 0.5, 0.8333, 0.1676], ["Ga", 0.5, 0.3333, 0.1676], ["Ga", 0.6667, 0.6667, 0.1676], ["Ga", 0.8333, 1.0, 0.1676], ["Ga", 0.6667, 0.1667, 0.1676], ["Ga", 0.8333, 0.5, 0.1676], ["Ga", 0.0, 0.8333, 0.1676], ["Ga", 1.0, 0.3333, 0.1676], ["N", 0.0, 0.5, 0.1813], ["N", 0.1667, 0.8333, 0.1813], ["N", 0.0, 0.0, 0.1813], ["N", 0.1667, 0.3333, 0.1813], ["N", 0.3333, 0.6667, 0.1813], ["N", 0.3333, 0.1667, 0.1813], ["N", 0.5, 0.5, 0.1813], ["N", 0.6667, 0.8333, 0.1813], ["N", 0.5, 0.0, 0.1813], ["N", 0.6667, 0.3333, 0.1813], ["N", 0.8333, 0.6667, 0.1813], ["N", 0.8333, 0.1667, 0.1813], ["Ga", 0.0, 0.5, 0.2234], ["Ga", 0.1667, 0.8333, 0.2234], ["Ga", 0.0, 0.0, 0.2234], ["Ga", 0.1667, 0.3333, 0.2234], ["Ga", 0.3333, 0.6667, 0.2234], ["Ga", 0.3333, 0.1667, 0.2234], ["Ga", 0.5, 0.5, 0.2234], ["Ga", 0.6667, 0.8333, 0.2234], ["Ga", 0.5, 0.0, 0.2234], ["Ga", 0.6667, 0.3333, 0.2234], ["Ga", 0.8333, 0.6667, 0.2234], ["Ga", 0.8333, 0.1667, 0.2234], ["N", 0.1667, 0.6667, 0.2372], ["N", 0.3333, 1.0, 0.2372], ["N", 0.1667, 0.1667, 0.2372], ["N", 0.3333, 0.5, 0.2372], ["N", 0.5, 0.8333, 0.2372], ["N", 0.5, 0.3333, 0.2372], ["N", 0.6667, 0.6667, 0.2372], ["N", 0.8333, 1.0, 0.2372], ["N", 0.6667, 0.1667, 0.2372], ["N", 0.8333, 0.5, 0.2372], ["N", 0.0, 0.8333, 0.2372], ["N", 1.0, 0.3333, 0.2372], ["H", 0.3333, 1.0, 0.2591], ["H", 0.1667, 0.1667, 0.2591], ["H", 0.3333, 0.5, 0.2591], ["H", 0.5, 0.8333, 0.2591], ["H", 0.6667, 0.6667, 0.2591], ["H", 0.6667, 0.1667, 0.2591], ["H", 0.8333, 0.5, 0.2591], ["H", 0.0, 0.8333, 0.2591], ["H", 1.0, 0.3333, 0.2591], ["O", 0.9879, 0.9324, 0.7085], ["O", 0.7486, 0.2069, 0.897], ["O", 0.3058, 0.6212, 0.6415], ["O", 0.8115, 0.698, 0.9614], ["B", 0.3153, 0.0803, 0.8911], ["O", 0.7865, 0.6474, 0.6403], ["O", 0.4296, 0.5695, 0.9001], ["O", 0.3364, 0.5016, 0.81], ["O", 0.545, 0.9597, 0.706], ["O", 0.9412, 0.1062, 0.897], ["O", 0.9829, 0.5407, 0.9606], ["Y", 0.7906, 0.2656, 0.7518], ["B", 0.4106, 0.6788, 0.9086], ["O", 0.3405, 0.2095, 0.9607], ["B", 0.5075, 0.2753, 0.7205], ["O", 0.7225, 0.052, 0.7425], ["B", 0.0367, 0.6753, 0.9495], ["Y", 0.4687, 0.7817, 0.6719], ["O", 0.6976, 0.265, 0.7954], ["B", 0.4501, 0.8213, 0.9498], ["O", 0.4853, 0.7801, 0.785], ["B", 0.6603, 0.5547, 0.6532], ["O", 0.4995, 0.4566, 0.9603], ["O", 0.4202, 0.4175, 0.8485], ["B", 0.013, 0.6146, 0.8976], ["O", 0.8041, 0.6773, 0.812], ["O", 0.2799, 0.6438, 0.8984], ["O", 0.8154, 0.2897, 0.702], ["O", 0.6514, 0.3547, 0.965], ["O", 0.4279, 0.2094, 0.8331], ["O", 0.2157, 0.4992, 0.7585], ["O", 0.9506, 0.5422, 0.7752], ["O", 0.9752, 0.9581, 0.6456], ["O", 0.0231, 0.5588, 0.7262], ["O", 0.3557, 0.7014, 0.9625], ["O", 0.9956, 0.6846, 0.9213], ["O", 0.6384, 0.7989, 0.6447], ["B", 0.3434, 0.4792, 0.8379], ["Y", 0.7379, 0.0041, 0.9175], ["Y", 0.1234, 0.181, 0.9251], ["O", 0.2724, 0.9992, 0.7131], ["Y", 0.574, 0.6487, 0.7993], ["O", 0.567, 0.7141, 0.7082], ["O", 0.0162, 0.7167, 0.6781], ["B", 0.8587, 0.7476, 0.8373], ["O", 0.4324, 0.2059, 0.8959], ["O", 0.5673, 0.6113, 0.7522], ["O", 0.4988, 0.9647, 0.6446], ["Y", 0.7991, 0.4555, 0.8176], ["Y", 0.0923, 0.8641, 0.7937], ["O", 0.1854, 0.3652, 0.6433], ["O", 0.6581, 0.4625, 0.9227], ["O", 0.8008, 0.8174, 0.9186], ["O", 0.4083, 0.3208, 0.7242], ["Y", 0.9629, 0.3043, 0.8742], ["Y", 0.8018, 0.8238, 0.6752], ["B", 0.2708, 0.4958, 0.6552], ["B", 0.0647, 0.6991, 0.6525], ["B", 0.7752, 0.785, 0.9473], ["B", 0.0373, 0.6216, 0.7531], ["Y", 0.4733, 0.1847, 0.7864], ["O", 0.1274, 0.7957, 0.962], ["O", 0.7022, 0.8429, 0.9607], ["O", 0.4376, 0.9668, 0.7816], ["B", 0.472, 0.8824, 0.7969], ["O", 0.1725, 0.3782, 0.8976], ["O", 0.1736, 0.1778, 0.687], ["O", 0.6768, 0.39, 0.8586], ["B", 0.6849, 0.0039, 0.7156], ["O", 0.8531, 0.1873, 0.6458], ["O", 0.7931, 0.6919, 0.8636], ["O", 0.7744, 0.0089, 0.694], ["O", 0.1407, 0.7552, 0.7576], ["B", 0.107, 0.3624, 0.7543], ["B", 0.6395, 0.6966, 0.7299], ["B", 0.4665, 0.3446, 0.8288], ["O", 0.9965, 0.3155, 0.7722], ["O", 0.9715, 0.4777, 0.8998], ["Y", 0.9784, 0.8529, 0.8889], ["O", 0.1817, 0.0466, 0.8995], ["Y", 0.3915, 0.3153, 0.6721], ["O", 0.0918, 0.4746, 0.6873], ["O", 0.3348, 0.9813, 0.876], ["O", 0.1709, 0.8172, 0.6399], ["O", 0.5325, 0.4858, 0.6395], ["Y", 0.1736, 0.1077, 0.7346], ["O", 0.5957, 0.7691, 0.8394], ["O", 0.2488, 0.3627, 0.961], ["O", 0.6119, 0.9546, 0.8711], ["O", 0.4905, 0.9107, 0.8279], ["O", 0.532, 0.2493, 0.6932], ["O", 0.987, 0.8679, 0.8387], ["Y", 0.2739, 0.7789, 0.8577], ["Y", 0.5621, 0.1594, 0.8666], ["Y", 0.1311, 0.5211, 0.8017], ["O", 0.8211, 0.1898, 0.9558], ["Y", 0.6068, 0.5137, 0.8814], ["O", 0.2475, 0.0657, 0.7765], ["B", 0.9164, 0.8637, 0.7328], ["O", 0.2715, 0.684, 0.7101], ["O", 0.0115, 0.0499, 0.9596], ["B", 0.6053, 0.4273, 0.949], ["Y", 0.6496, 0.1481, 0.6701], ["O", 0.4963, 0.8032, 0.9222], ["O", 0.1774, 0.7309, 0.8174], ["O", 0.9661, 0.4071, 0.8341], ["O", 0.0007, 0.5667, 0.6405], ["B", 0.5766, 0.8761, 0.8467], ["B", 0.3591, 0.3397, 0.9599], ["Y", 0.3637, 0.5084, 0.7262], ["Y", 0.1577, 0.9752, 0.6717], ["O", 0.1246, 0.2898, 0.7323], ["B", 0.1335, 0.5765, 0.7072], ["O", 0.5107, 0.9558, 0.9593], ["O", 0.9747, 0.9034, 0.7588], ["Y", 0.8049, 0.3542, 0.9324], ["O", 0.5425, 0.4185, 0.8057], ["O", 0.5725, 0.2567, 0.7436], ["O", 0.7005, 0.34, 0.6445], ["O", 0.672, 0.5447, 0.6821], ["O", 0.3241, 0.1411, 0.6428], ["O", 0.7822, 0.755, 0.7266], ["B", 0.2745, 0.5071, 0.888], ["O", 0.3493, 0.5043, 0.679], ["Y", 0.0004, 0.2376, 0.6822], ["Y", 0.8482, 0.4822, 0.6791], ["Y", 0.3507, 0.8893, 0.736], ["O", 0.2761, 0.5226, 0.8566], ["O", 0.0608, 0.6991, 0.8745]]}, "definitions": "The barrier for holes is the channel's valence edge less the insulator's, and that for electrons is the insulator's conduction edge less the channel's. By our own rule, the glass's valence edge passes over one filled level for every 20 anions, which in oxides usually puts it 0.2 to 0.7 eV under the highest, and with nitrogen can put it further. Its conduction edge passes over up to as many empty levels that are spread over fewer than ten atoms.", "run_times": ["r²SCAN and HSE06 on the channel's crystal (4 atoms): 11 s on 16 vCPUs (Intel Xeon).", "melt, quench and vibrations of the glass with PET-MAD, 6 runs (110 atoms): 955 to 2,350 s each on 4 vCPUs (AMD EPYC, Intel Xeon).", "r²SCAN relaxation of the glass in the DFT code, 6 runs (110 atoms): 108 to 601 s each on 16 vCPUs (AMD EPYC, Intel Xeon).", "levels of the glass in the DFT code, once with HSE06 and twice with dielectric-dependent PBE0, 6 runs (110 atoms): 161 to 484 s each on 16 vCPUs (AMD EPYC, Intel Xeon).", "melt and quench of the insulator on the channel with PET-MAD, 10 runs (297 atoms): 706 to 1,628 s each on 16 vCPUs (AMD EPYC, Intel Xeon).", "r²SCAN relaxation of the stack in the DFT code, 10 runs (387 atoms): 352 to 535 s each on 16 vCPUs (AMD EPYC, Intel Xeon)."]}